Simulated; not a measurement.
{"formula": "V2RhPd2", "space_group": "I4/mmm", "property": "relaxed structure and formation energy", "method": {"name": "r²SCAN", "program": "dft", "known_error": "On magnetic metals in our tests, it missed measured formation enthalpies by 0.08 eV per atom and volumes by 2% on average. Its competing phases and elements may have used any of our builds. Put on one zero, their energies agreed within 0.13 meV per atom in nine of ten, but about one magnetic run in fifty ended in another state."}, "notes": ["A learned potential took the relaxation's first steps, and DFT finished it. No distortion of lower symmetry was looked for, except any that an order of spins or orbitals brings, so the crystal may be unstable against one.", "The hull is built from a list of measured and predicted phases of these elements, in the same method. Most of those were relaxed by a learned potential and then loosely by DFT, which in a few left the potential's cell as it was.", "In our tests the cohesive energies of 22 transition metals missed by 0.4 eV per atom on average, and a compound carries its elements' errors in proportion.", "The states at the Fermi level are averaged over about 0.1 eV.", "The formation energy is relative to bcc V, fcc Rh and fcc Pd (ferromagnetic in r²SCAN, unlike the real metal; the moments lower that metal by about 10 meV per Pd atom).", "Our list of phases has no other structure of this formula, so none was compared."], "caution": "Some of these results are doubtful; see the notes after them.", "values": {"formation_energy_eV_per_atom": -0.341, "energy_above_hull_meV_per_atom": 24, "cohesive_energy_eV_per_atom": 4.94, "band_gap_eV": 0.0, "states_at_fermi_level_per_eV_per_atom": 0.56, "unenhanced_sommerfeld_coefficient_mJ_per_K2_per_mol_of_atoms": 1.32, "density_g_per_cm3": 9.89, "volume_Å3_per_atom": 14.03, "magnetic_order": "antiferromagnetic", "kind_of_order_is_decided_in_this_method": true, "net_moment_μB_per_formula_unit": 0.0, "dimensions_of_bonding": 3, "is_polar": false, "nearest_neighbours_Å": {"V–Rh": 2.63, "V–Pd": 2.69}, "neighbours": {"V": "4 Rh at 2.63 Å, 4 Pd at 2.69 Å and 4 V at 2.72 Å [cuboctahedron]", "Rh": "8 V at 2.63 Å and 4 Rh at 2.72 Å [cuboctahedron]", "Pd": "4 V at 2.69 Å and 8 Pd (4 at 2.72 and 4 at 2.85 Å) [cuboctahedron]"}, "shortest_distances_of_other_pairs_Å": {"Rh–Pd": 3.68}, "lowest_mixture_of_other_formulas": [{"formula": "VPd2", "space_group": "Immm", "share_of_atoms": 0.6, "formation_energy_eV_per_atom": -0.314, "structure_is_from": "the Materials Project"}, {"formula": "VRh", "space_group": "Cmmm", "share_of_atoms": 0.4, "formation_energy_eV_per_atom": -0.442, "structure_is_from": "the Materials Project"}], "energy_above_that_mixture_meV_per_atom": 24}, "structure": {"cell": {"a": 2.722, "c": 18.93}, "sites": [["V", "4e", 0, 0, 0.405], ["Rh", "2a", 0, 0, 0], ["Pd", "4e", 0, 0, 0.1945]], "relaxed_in": "r²SCAN", "before_relaxation": {"source": "a calculated one from the Alexandria database", "space_group": "I4/mmm", "cell": {"a": 2.725, "c": 19.146}, "sites": [["V", "4e", 0, 0, 0.4048], ["Rh", "2a", 0, 0, 0], ["Pd", "4e", 0, 0, 0.1941]]}}, "notes_on_the_results": {"notes": ["Only some starts reach its moments, and DFT often gives such a metal moments that the real one lacks, so this one's may not be real."]}, "run_times": {"relaxation_and_ground_state": ["The learned potential PET-OMat, first guess at the structure, which DFT may not use (5 atoms): 12 s on 4 vCPUs (AMD EPYC).", "r²SCAN single point, 12 runs: from 5 s (5 atoms, 675 k-points, light settings) to 30 s (10 atoms, 400 k-points, spin-polarised, light settings) on 4 vCPUs (AMD EPYC), summing to 2.5 min.", "r²SCAN single point, 5 runs (10 atoms, spin-polarised): from 11 s (400 k-points, light settings) to 20 s (800 k-points) on 16 vCPUs (AMD EPYC), summing to 78 s.", "r²SCAN relaxation, 3 runs (5 atoms): from 11 s (512 k-points, 5 steps) to 17 s (1,323 k-points, 4 steps) on 4 vCPUs (AMD EPYC), summing to 42 s.", "r²SCAN relaxation, 4 runs: from 8 s (5 atoms, 1,600 k-points, 4 steps) to 38 s (10 atoms, 315 k-points, spin-polarised, 4 steps) on 16 vCPUs (AMD EPYC), summing to 97 s.", "r²SCAN single point with band energies (10 atoms, 800 k-points, bands at 270 k-points, spin-polarised): 29 s on 16 vCPUs (AMD EPYC).", "Together these used 68 vCPU-minutes."]}}